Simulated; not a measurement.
{"formula": "Cs3LiU2S6", "space_group": "C2/m", "property": "Bader charges", "method": {"name": "r²SCAN+rVV10, with Bader's analysis of the density", "program": "our DFT code", "known_error": "In our tests on over 100 crystals, our DFT code's and VASP's mean charges of an element differed by 0.01 e in the median, and by about 0.3 e at most, in perchlorates, where our DFT code's match a calculation with all the electrons."}, "notes": ["A Bader charge is not an oxidation state: in a salt it's usually smaller, and in an alloy it also counts how the atoms share the space.", "Our own script averages the atoms' charges, and gives any maximum of the density on a bond between two like atoms of a non-metal or metalloid to those atoms.", "Electrons between the atoms, as in an electride, count as an atom's unless the density has a maximum there.", "The values leave out spin–orbit coupling.", "The remaining notes are on the crystal's structure and ground state.", "A partly filled 5f shell has several states in r²SCAN, and a calculation can end in one that is up to 0.1 eV per atom above the lowest, with another gap and another ranking of the magnetic orders.", "The ground state's moments on uranium are the spins alone, without the orbital moments that spin–orbit coupling brings. The real moments on uranium, and their order, may be quite different, or they may vanish.", "r²SCAN puts the filled 5f levels of uranium too high and the empty ones too low, which can close a gap, and then makes its magnetic order unreliable.", "The ground state's two gaps alone don't show whether spin–orbit coupling has inverted the bands.", "r²SCAN+rVV10 can give a metal moments that are too large, or that the real one lacks, and can choose the wrong order."], "caution": "The crystal's structure or ground state is in some doubt; see the notes after the results.", "values": {"mean_charges_e": {"Cs": 0.78, "Li": 0.92, "U": 2.11, "S": -1.25}, "mean_basin_volumes_Å3": {"Cs": 35.2, "Li": 4.5, "U": 19.8, "S": 32.6}}, "structure": {"cell": {"a": 7.056, "b": 12.256, "c": 8.313, "beta": 106.2}, "sites": [["Cs", "2a", 0, 0, 0], ["Cs", "4g", 0, 0.3423, 0], ["Li", "2d", 0, 0.5, 0.5], ["U", "4h", 0, 0.167, 0.5], ["S", "4i", 0.2114, 0, 0.6779], ["S", "8j", 0.2371, 0.3235, 0.6845]], "relaxed_in": "r²SCAN+rVV10", "starting_structure": "a calculated one from the Alexandria database"}, "ground_state": {"method": "r²SCAN+rVV10", "program": "our DFT code", "energy_above_hull_meV_per_atom": 13, "magnetic_order": "ferromagnetic", "kind_of_order_is_decided_in_this_method": false}, "notes_on_the_results": {"notes": ["The remaining notes are on the crystal's structure and ground state.", "The magnetic order is undecided, since the lowest states are too close to rank with confidence.", "The ground state's bands, in r²SCAN+rVV10, touch or overlap only slightly, and that functional can close a real gap."]}, "run_times": {"this_property": ["Our DFT code, r²SCAN+rVV10 single point with Bader charges (12 atoms, 288 k-points, spin-polarised): 2.0 min on 16 vCPUs (Intel Xeon)."]}}